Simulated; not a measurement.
{"formula": "LaIrGe", "space_group": "Pnma", "property": "orbital make-up of the electronic states", "method": {"name": "r²SCAN, with Löwdin's projections of the states", "program": "our DFT code", "known_error": "In our tests on 61 crystals, our DFT code and VASP agreed within 0.05 eV on a centre and 1 point on a share nine times in ten, but another choice of orbitals often changes a share by 10 to 60% of itself, and typically moves a centre by 0.1 eV, or by 0.3 for an early metal's d and 0.7 for a metal's p."}, "notes": ["Our DFT code projects the states on free atoms' orbitals, made orthogonal by Löwdin's method, and our own script averages over energy, so counts and shares are approximate.", "A shell's centre is the mean energy of the middle 80% of its filled states, over all its element's atoms, and its marks are the means around their 10% and 90% points. Its count includes its share of the bonds, so a formally empty shell has one too.", "Energies are from the Fermi level, and states are counted down to −12 eV, or −17 for La 5d, Ge 4s and Ge 4p. A shell may have gaps between its marks, so its centre is a mean and needn't be a level. Weight in a distant band can pull a mark far out, and the centre too.", "Densities of states are of both spins, and are converged to about 5%, except beside narrow peaks and in dips. Those at the Fermi level are averaged over about 0.1 eV, so beside a steep edge they take in its tail.", "The rest of the states lies in shells that aren't named, such as most elements' outer s, or in no orbital, as between the atoms. Most metals' empty p shells aren't projected on, so their neighbours' counts and shares take in part of that weight.", "The d shell of La is wide enough to take in part of the neighbours' states, so its weight in the filled states and at the Fermi level can be too high.", "The f shell of La is empty in the free atom, so its count is mixed in from other states, and its weight in the filled states and at the Fermi level depends much on the projection.", "These states are calculated without spin–orbit coupling, which would split Ir 5d."], "caution": "The crystal's structure or ground state is in some doubt; see the notes after the results.", "structure": {"cell": {"a": 7.363, "b": 4.55, "c": 7.445}, "sites": [["La", "4c", 0.0245, 0.25, 0.1905], ["Ir", "4c", 0.3045, 0.25, 0.9051], ["Ge", "4c", 0.1702, 0.25, 0.5835]], "relaxed_in": "r²SCAN", "starting_structure": "a calculated one from the Alexandria database"}, "values": {"filled_shells": {"La 5d": {"electrons_per_atom": 2.2, "centre_eV": -2.8, "lower_mark_eV": -7.5, "upper_mark_eV": -0.5}, "La 4f": {"electrons_per_atom": 0.2, "centre_eV": -1.97, "lower_mark_eV": -4.5, "upper_mark_eV": -0.3}, "Ir 5d": {"electrons_per_atom": 8.0, "centre_eV": -2.61, "lower_mark_eV": -4.2, "upper_mark_eV": -1.2}, "Ge 4s": {"electrons_per_atom": 1.4, "centre_eV": -8.98, "lower_mark_eV": -9.7, "upper_mark_eV": -4.8}, "Ge 4p": {"electrons_per_atom": 2.7, "centre_eV": -3.24, "lower_mark_eV": -5.2, "upper_mark_eV": -0.6}}, "states_at_the_fermi_level_per_eV_per_atom": 0.53, "mean_states_per_eV_per_atom_in_ranges_from_the_fermi_level": {"−1.5 to 0 eV": 0.62, "−0.3 to 0 eV": 0.45, "0 to 0.3 eV": 0.57, "0 to 1.5 eV": 0.49}, "shares_at_the_fermi_level_percent": {"La 5d": 28, "Ge 4p": 27, "Ir 5d": 27, "La 4f": 5, "Ge 4s": 2, "the rest": 10}, "states_at_the_fermi_level_per_eV_per_atom_of_its_element": {"La 5d": 0.45, "La 4f": 0.08, "Ir 5d": 0.44, "Ge 4s": 0.034, "Ge 4p": 0.44}}, "ground_state": {"method": "r²SCAN", "program": "our DFT code", "energy_above_hull_meV_per_atom": 56, "magnetic_order": "none"}, "notes_on_the_results": {"notes": ["Within 1.5 eV of the Fermi level the density of states, per eV and atom and averaged over about 0.1 eV, is highest (0.85) at −0.65 eV. Within 1.5 eV of the Fermi level it is lowest (0.24) at +1.15 eV.", "The remaining notes are on the crystal's structure and ground state.", "The crystal lies 56 meV per atom above another structure of this formula, one built by analogy with a form of LaIrSi, in space group P2_13.", "Another structure of this formula, one from the Materials Project in space group I4_1md, lies 50 meV per atom below the crystal."]}, "run_times": {"this_property": ["Our DFT code, r²SCAN single point with density of states (12 atoms, 200 k-points, 1,215-point k-mesh for the density of states): 42 s on 16 vCPUs (Intel Xeon)."]}}